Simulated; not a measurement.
{"formula": "SiO2", "space_group": "I-43m", "property": "electric field gradients and quadrupole couplings", "method": {"name": "r²SCAN", "program": "dft", "known_error": "In our tests on 74 crystals, 83 quadrupole couplings of various elements lay typically 10% from the measured ones, and within 25% four times in five, though small ones can be far off."}, "notes": ["The gradients are for atoms at rest. Vzz is the tensor's principal value of largest size. A coupling is the size of eQVzz/h, for the isotope's tabulated quadrupole moment Q (Stone, IAEA, INDC(NDS)-0833, 2021).", "The remaining notes are on the crystal's structure and ground state.", "The gap in r²SCAN is typically 20 to 30% too narrow, by our tests."], "caution": "The crystal's structure or ground state is in some doubt; see the notes after the results.", "values": {"sites": {"Si": {"Vzz_1e21_V_per_m2": -0.75, "asymmetry": 0.0}, "O": {"Vzz_1e21_V_per_m2": 9.3, "asymmetry": 0.15, "Vzz_axis": "along ⟨110⟩", "isotope": "17O", "quadrupole_coupling_size_MHz": 5.76, "highest_NQR_line_MHz": 1.72}}}, "measured": ["Measured on SiO2 (P41212): field gradient asymmetry 0.125 (for O).", "Measured on SiO2 (P41212): quadrupole coupling 5.3 MHz (for O, for ¹⁷O)."], "structure": {"cell": {"a": 8.774}, "sites": [["Si", "12d", 0.25, 0.5, 0], ["O", "24g", 0.1452, 0.1452, 0.4597]], "relaxed_in": "r²SCAN", "starting_structure": "a calculated one from the Materials Project"}, "ground_state": {"method": "r²SCAN", "program": "dft", "energy_above_hull_meV_per_atom": 16, "magnetic_order": "none"}, "notes_on_the_results": {"notes": ["Among the atoms of O, Vzz lies along 6 different directions.", "By Löwdin's projections, O's p orbital along the axis of Vzz holds 1.59 electrons, and the two across it 1.82 each on average. These counts move charge from anions to cations, so they compare only between sites with like neighbours, and to about 0.03 electron. In our tests such counts followed large changes of a gradient, but not always those of about 10%.", "The remaining notes are on the crystal's structure and ground state.", "The crystal lies 16 meV per atom above another structure of this formula, a measured one (COD 9005017) in space group P3_221."]}, "run_times": {"this_property": ["r²SCAN single point with electric field gradients (18 atoms, 5×5×5 k-mesh): 8 s on 4 vCPUs (AMD EPYC).", "r²SCAN single point (18 atoms, 5×5×5 k-mesh): 10 s on 4 vCPUs (AMD EPYC).", "Together these used 72 vCPU-seconds."]}}